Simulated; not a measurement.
{"formula": "Ca7CrN6", "space_group": "Pbcn", "property": "band gap", "method": {"name": "HSE06, without phonons or spin–orbit coupling", "program": "dft", "known_error": "In our tests on 44 magnetic insulators of 3d metals, HSE06 missed the measured gap, mostly an edge of absorption, by 0.7 eV on average, and was usually too wide."}, "notes": ["Whether the gap is direct is judged in the zone of the magnetic cell, which is twice as large as the crystal's primitive cell and folds its bands.", "HSE06 can open a false gap in a magnetic chalcogenide, pnictide or intermetallic compound of V, Cr, Fe, Co or Ni that is really a metal, or make a real gap far too wide: in one of our tests three times the measured one.", "The remaining notes are on the crystal's structure and ground state.", "r²SCAN can choose the wrong magnetic order, or give one to a crystal that really has none."], "structure": {"cell": {"a": 10.84, "b": 6.178, "c": 13.008}, "sites": [["Ca", "4c", 0, 0.0581, 0.25], ["Ca", "8d", 0.0377, 0.2316, 0.523], ["Ca", "8d", 0.2051, 0.3917, 0.1179], ["Ca", "8d", 0.2303, 0.3524, 0.8734], ["Cr", "4c", 0, 0.5661, 0.25], ["N", "8d", 0.0488, 0.3933, 0.3574], ["N", "8d", 0.1296, 0.2571, 0.7075], ["N", "8d", 0.1661, 0.0919, 0.9952]], "relaxed_in": "r²SCAN", "starting_structure": "a calculated one from the Materials Project"}, "values": {"band_gap_eV": 1.77, "gap_type": "direct", "least_direct_gap_eV": 1.77}, "ground_state": {"method": "r²SCAN", "program": "dft", "energy_above_hull_meV_per_atom": 36, "band_gap_eV": 0.67, "magnetic_order": "antiferromagnetic"}, "run_times": {"this_property": ["HSE06 single point with band energies (112 atoms, 2 k-points, bands at 2 k-points, spin-polarised): 6.2 min on 32 vCPUs (AMD EPYC)."]}}